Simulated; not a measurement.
{"formula": "ZnInAlSe4", "space_group": "I-4", "property": "refractive index and optical absorption", "method": {"name": "r²SCAN+rVV10 by independent particles, moved to HSE06's gap, without excitons, local fields, phonons or spin–orbit coupling", "program": "dft", "known_error": "In our tests on 54 crystals with direct gaps over 1.2 eV, it missed the refractive index measured below the gap by 3% on average, while Abbe numbers were about a quarter too high, and absorption near the edge was often only half the measured."}, "notes": ["The onsets share the error of HSE06's gap. In our tests on 150 semiconductors to which it gave 1 to 4 eV, HSE06 missed the measured gap by 0.3 eV on average, and was up to about 1 eV too narrow in ionic ones.", "The remaining notes are on the crystal's structure and ground state.", "The gap in r²SCAN+rVV10 is typically 20 to 30% too narrow, by our tests."], "caution": "Some of these results are doubtful; see the notes after them.", "values": {"refractive_index_at_long_wavelengths": 2.49, "electronic_permittivity": 6.19, "refractive_index_at_589_nm": 2.68, "refractive_index_at_589_nm_by_polarisation": {"across c": 2.68, "along c": 2.67}, "birefringence_at_long_wavelengths": 0.002, "birefringence_at_589_nm": 0.001, "abbe_number": null, "onset_of_direct_absorption_at_1_per_μm_eV": 2.5, "onset_above_band_gap_eV": 0.04, "onset_of_direct_absorption_at_10_per_μm_eV": 3.38, "direct_absorption_at_589_nm_per_μm": 0, "efficiency_of_an_ideal_solar_cell_0.5_μm_thick_by_direct_absorption_percent": 11.9}, "structure": {"cell": {"a": 5.711, "c": 10.931}, "sites": [["Zn", "2a", 0, 0, 0], ["In", "2b", 0, 0, 0.5], ["Al", "2c", 0, 0.5, 0.25], ["Se", "8g", 0.2337, 0.2449, 0.8614]], "relaxed_in": "r²SCAN+rVV10", "starting_structure": "a calculated one, made by putting other elements into a structure from the Materials Project or the Crystallography Open Database and relaxing it with the learned potential PET-OMat"}, "ground_state": {"method": "r²SCAN+rVV10", "program": "dft", "energy_above_hull_meV_per_atom": 0, "magnetic_order": "none"}, "notes_on_the_results": {"notes": ["Every transition is moved up by 0.49 eV, which makes the least direct gap 2.47 eV, as in HSE06. That is also its band gap.", "The transition across r²SCAN+rVV10's least direct gap, at Γ, is allowed: its Kane energy 2|p|²/m is 6.43 eV, as a mean over polarisations (9.6 across c and 0.00 along c). That is summed over the 2 transitions within about 0.03 eV of the lowest.", "Some polarisation reaches 1 per μm at 2.49 eV, and at 2.68 eV all of them do, a spread of 0.19 eV. By axis, it is first reached at 2.49 eV across c and 2.68 eV along c.", "Up to 9 eV, the mean ε₂, smoothed, has peaks of 4.8 at 3.9 eV and 11 at 6.1 eV.", "The mean index rises by 0.2178 from 656 to 486 nm, for an Abbe number of 7.7, which doesn't count, since the crystal absorbs at or near those wavelengths.", "Sunlight (AM1.5G) offers 6.6 mA/cm² above the band gap of 2.47 eV, of which a film 500 nm thick on a mirror, with no reflection at its front, absorbs 6.0. With only the radiative loss of a perfect absorber with that gap, a film's efficiency would be 11.9%.", "Spin–orbit coupling, which is left out, narrows the least direct gap by 0.15 eV, and may move the onsets by as much."]}, "run_times": {"this_property": ["HSE06 single point (7 atoms, 4×4×4 k-mesh): 15 s on 16 vCPUs (Intel Xeon).", "r²SCAN+rVV10 single point with independent-particle optics, 2 runs (7 atoms, 5×5×5 k-mesh): 33 s (1 k-point for the optics, 13 empty bands) and 2.5 min (33 empty bands) on 4 vCPUs (AMD EPYC).", "Together these used 16 vCPU-minutes."]}}